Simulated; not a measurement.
{"property": "capture of carriers at a defect's level", "host": "monoclinic HfO₂", "formula": "HfO2", "space_group": "P2_1/c", "defect": "Te on a site of O", "symbol": "Te_O", "level": "(+2/+1)", "lies_on": "site 2 of O's 2 kinds (3 Hf at a mean 2.08 Å in the crystal)", "series": ["Capture at the levels of Te_O in monoclinic HfO₂", "Capture at the (+2/+1) level of Te_O in monoclinic HfO₂, alone and with a neighbouring defect", "Capture at the (+2/+1) level of defects on a site of O in monoclinic HfO₂", "Capture at the (+2/+1) level of Te on an anion's site, in several hosts"], "method": "Every value is calculated by DFT, and not measured, in our plane-wave PAW DFT code. Each is under its method's name: the screened hybrid HSE06; DD-r²SCAN, which is r²SCAN with a share of 1/ε∞ = 0.22 of unscreened exact exchange; the middle-range hybrid HISS; or plain r²SCAN, whose gap is too narrow. The cell has 144 sites, on r²SCAN's lattice, with one mean-value k-point and smooth cutoffs centred on 510 eV (HSE06 and HISS) and 540 eV (DD-r²SCAN and r²SCAN). Each charge's start came from a search of many sites, shapes and spins in r²SCAN and HSE06. HSE06 relaxed those starts. To find two states that a downhill path joins, one charge's structure is then given the other charge and relaxed. Each method relaxed both states at those spins, and followed each along the line through the minima, with closed shells kept unpolarised. Lower electronic states were searched for at both minima's structures, and not at the other points. The points take a looser SCF tolerance than the default, which moved a test's energy by under 0.2 meV. Where the carrier leaves its orbital on the defect, the difference of the two curves is extended as a straight line. Levels have Kumagai and Oba's correction (Phys. Rev. B 89, 195205), and count from that method's own band edges. The ions beyond the cell are added, as a second vibration that a point charge displaces, to the relaxation energies, Huang–Rhys factors, light, barriers and cross-sections. Cross-sections follow Alkauskas, Yan and Van de Walle (Phys. Rev. B 90, 075202), on each method's anharmonic curves. All take HSE06's electron–phonon coupling with the bands within 26 meV of the edge, uncorrected for the cell's charge, and a point charge's Sommerfeld factor at HSE06's harmonic mean mass. That analysis is by our own code. There is no spin–orbit coupling, dispersion term, vibrational entropy or narrowing of the gap by vibrations.", "lab_check": {"result": "This kind missed most of the marks that were set before it was compared with measurements. Only its levels passed. The figures are HSE06's, mostly for Si, Ge and GaN, and no gate oxide or silicon nitride was checked.", "levels": "Passed in HSE06 and DD-r²SCAN, and missed in the other two. 55 of 57 were found, and missed by 0.13 eV on average (10% of the gap), and by up to 0.67. DD-r²SCAN's missed by 0.13, HISS's by 0.18 and r²SCAN's by 0.28. Differences within a host missed by 0.14 eV, which is 90% of their mean size, though those over 0.2 eV had the right sign in 93% of pairs. The only three in oxides (Ga₂O₃ and ZnO) were all about 0.4 eV too shallow (34 to 71% of their depth). HSE06's gaps of GaN and AlN are 8% too narrow, and the other hybrids' 5 to 16% too wide. Oxides' gaps may be further off.", "relaxation_energies": "Missed. 20 were too large by 0.17 eV on average (53% of the measured mean), as an offset and not a factor, and the other hybrids' were larger still. In GaN about 0.07 eV of that comes from how the measured ones are defined. Changes within a host were good to 28%, and those over 0.1 eV had the right sign in 96% of pairs. Ten phonon energies were 37% too low, largely as they leave out the ions beyond the cell.", "light": "Missed. All 16 energies were too low, by 0.45 eV on average (17%; DD-r²SCAN's missed by 12% and HISS's by 11%) and by up to 1.3 in ZnO, though changes over 0.2 eV within a host all had the right sign. Ten widths in GaN were within 11% on average, but their order was unreliable.", "cross_sections": "Missed badly. 30 of 44 got a value. The 16 that release under three times their relaxation energy were off by a median factor of 10, and by up to 10⁵. The other 14 were off by a median factor of about 6,000, and by up to 10¹⁰ or more, nearly all too low, as were all 7 at attractive centres.", "barriers": "Missed. The cross-sections' own had a value for only 11, which missed by 0.02 eV on average, or as much as their size. Of the 16 classical barriers on the curves, 8 were under 0.1 eV, and the rest were 0.12 to 2.3 eV. So a high barrier or a small cross-section here doesn't show that the real capture is slow."}, "known_error": "A random sample, of 69 levels of 25 defects, was repeated in HSE06 in a cell about twice as large, at one k-point. In gaps over 2 eV the levels moved by 0.3% of the gap on average, the relaxation energies by 1.5% of their mean and the barriers by 5% of theirs. In narrower gaps those were 1.3%, 7% and 27%, the last mostly in a few cases. Cross-sections typically moved under twofold, but at worst by over 10⁵ (in Ge). By the later, fuller set of those repeats, about one in nine distances between the minima, and one in seven Huang–Rhys factors, moved by 10% or more. Searching 26 crossings in all coordinates changed their barriers by about 20% of their mean, and lowered 5 by over 0.1 eV. In a small cell, VASP's HSE06 repeated 172 sums of the two relaxation energies to 0.3% of their mean in the wider gaps, and to 0.5% in the narrower. In one more it ended in another electronic state, and was 55% higher. A barrier that rests on an extended curve is rough. Searching 47 defects again, with three times the random moves, found a state that was over 0.1 eV lower at 5 of their 154 stable charges (3%), all in oxides.", "definitions": "Q is the mass-weighted distance along the straight line from the higher charge's minimum (x = 0) to the lower's (x = 1). A charge's relaxation energy is its energy at the other's structure above its own minimum. Its phonon energy is from the cell's curvature along Q about that minimum, and its Huang–Rhys factor counts the phonons in its relaxation. A barrier on the curves is the least classical energy at which the two states meet, with the carrier at its band's edge. Tunnelling or a crossing off the line can make a real activation energy far lower, and a repulsive centre's field adds to it. Marcus's is (released − λ)²/4λ, for the mean relaxation energy λ, where the two are within twofold. A capture is inverted if it releases more than the final charge's relaxation energy. Light's energies are vertical ones, between the level and that band's edge. They're given where they lie in the gap and both charges keep the carrier on the defect, and don't show that it glows. A width is at half height, for a Gaussian. It takes one vibration along the line for all those in the cell, and so is narrower than they would give wherever soft and stiff ones both take part. A cross-section is for direct capture by many phonons alone, into one final structure, and is the coefficient over √(3kT/m), with the density-of-states mass. It leaves out capture through excited or hydrogen-like states, other vibrations, Auger capture and light, so a real one can be far larger. The carrier is taken to be in its band, though many oxides trap holes by themselves. A host's atom between the sites, with an empty site beside it, has sometimes just swung aside by about 1 Å, with its bonds whole. A small v is a vacancy.", "notes_with_values_in_HSE06_unless_they_name_another_method": ["In this host HSE06 traps a hole with no defect, about 0.11 eV from its band's edge. So a defect binds one only by as much as its level is deeper than that.", "Some of these results are doubtful; see the notes after them."], "band_gap_eV": {"HSE06": 5.72, "DD-r²SCAN": 6.58, "HISS": 6.58, "r²SCAN": 4.59}, "level_above_valence_band_eV": {"HSE06": 3.13, "DD-r²SCAN": 3.46, "HISS": 3.68, "r²SCAN": 2.27}, "distance_between_the_minima_u½Å": {"HSE06": 5.68, "DD-r²SCAN": 5.91, "HISS": 5.88, "r²SCAN": 5.71}, "longest_move_of_an_atom_Å": {"HSE06": 0.36, "DD-r²SCAN": 0.37, "HISS": 0.36, "r²SCAN": 0.37}, "part_of_each_relaxation_energy_from_ions_beyond_the_cell_eV": 0.28, "states": [{"charge": 2, "net_spin_μB": 0, "structure_in_HSE06": "One Te lies between the sites, with 3 O at 2.16 to 2.78 Å and 3 Hf at 2.60 to 2.81 Å. A 3-fold site of O is empty, 1.42 Å from the Te.", "relaxation_energy_eV": {"HSE06": 1.63, "DD-r²SCAN": 1.72, "HISS": 1.83, "r²SCAN": 1.47}, "phonon_energy_meV": {"HSE06": 22, "DD-r²SCAN": 22, "HISS": 23, "r²SCAN": 21}, "Huang_Rhys_factor": {"HSE06": 65.0, "DD-r²SCAN": 69.0, "HISS": 72.0, "r²SCAN": 60.0}}, {"charge": 1, "net_spin_μB": 1, "structure_in_HSE06": "One Te lies between the sites, with 8 O at 2.43 to 2.98 Å and 4 Hf at 2.58 to 2.93 Å. A 3-fold site of O is empty, 1.10 Å from the Te. Only an atom's twelve nearest neighbours are counted, and others may be as near as the last.", "relaxation_energy_eV": {"HSE06": 1.75, "DD-r²SCAN": 1.86, "HISS": 1.92, "r²SCAN": 1.65}, "phonon_energy_meV": {"HSE06": 19, "DD-r²SCAN": 19, "HISS": 19, "r²SCAN": 18}, "Huang_Rhys_factor": {"HSE06": 82.0, "DD-r²SCAN": 88.0, "HISS": 90.0, "r²SCAN": 79.0}}], "electron_capture": {"reaction": "Te_O(+2) + e⁻ → Te_O(+1)", "centre": "attractive", "energy_released_eV": {"HSE06": 2.59, "DD-r²SCAN": 3.12, "HISS": 2.9, "r²SCAN": 2.32}, "barrier_rests_on_an_extended_curve_in": "HSE06, DD-r²SCAN, HISS and r²SCAN", "barrier_on_the_curves_eV": {"r²SCAN": 0.09}, "Marcus's_barrier_eV": {"HSE06": 0.12, "DD-r²SCAN": 0.25, "HISS": 0.14, "r²SCAN": 0.09}, "emitted_light_eV": {"HSE06": 0.84, "DD-r²SCAN": 1.27, "HISS": 0.98, "r²SCAN": 0.67}, "its_width_at_0_K_eV": {"HSE06": 0.52, "DD-r²SCAN": 0.53, "HISS": 0.54, "r²SCAN": 0.5}, "absorbed_light_that_frees_the_carrier_eV": {"HSE06": 4.22, "DD-r²SCAN": 4.84, "HISS": 4.72, "r²SCAN": 3.78}, "doubts_on_the_cross_section": "With the coupling at Te_O(+2) instead, HSE06 gives 5.5e-16 cm². An attractive centre often captures much faster through its hydrogen-like states.", "direct_multiphonon_cross_section_at_300_K_cm²": {"HSE06": 2.3e-19, "DD-r²SCAN": 4.3e-21, "HISS": 9.7e-20, "r²SCAN": 7.9e-19}, "its_range_among_the_hybrids_in_decades": 1.7, "in_HSE06": {"coupling_eV_per_u½Å": 0.0001, "coupling_taken_at": "Te_O(+1)", "Sommerfeld_factor_at_300_K": 21.0, "coefficient_at_300_K_cm³_per_s": 2.1e-12, "cross_section_cm²": {"150 K": 1.3e-19, "450 K": 3.4e-19}, "its_activation_energy_near_300_K_eV": 0.03}}, "hole_capture": {"reaction": "Te_O(+1) + h⁺ → Te_O(+2)", "centre": "repulsive", "energy_released_eV": {"HSE06": 3.13, "DD-r²SCAN": 3.46, "HISS": 3.68, "r²SCAN": 2.27}, "Marcus's_barrier_eV": {"HSE06": 0.31, "DD-r²SCAN": 0.39, "HISS": 0.44, "r²SCAN": 0.08}, "emitted_light_eV": {"HSE06": 1.5, "DD-r²SCAN": 1.74, "HISS": 1.85, "r²SCAN": 0.8}, "its_width_at_0_K_eV": {"HSE06": 0.48, "DD-r²SCAN": 0.48, "HISS": 0.5, "r²SCAN": 0.45}, "absorbed_light_that_frees_the_carrier_eV": {"HSE06": 4.88, "DD-r²SCAN": 5.31, "HISS": 5.6, "r²SCAN": 3.92}, "doubts_on_the_cross_section": "With the coupling at Te_O(+1) instead, HSE06 gives 2.5e-24 cm².", "direct_multiphonon_cross_section_at_300_K_cm²": {"HSE06": 7e-23, "DD-r²SCAN": 1.3e-24, "HISS": "under 1e-24", "r²SCAN": 3.9e-19}, "in_HSE06": {"coupling_eV_per_u½Å": 0.013, "coupling_taken_at": "Te_O(+2)", "Sommerfeld_factor_at_300_K": 0.0014, "coefficient_at_300_K_cm³_per_s": 4.6e-16, "cross_section_cm²": {"150 K": "under 1e-24", "450 K": 1.8e-21}, "its_activation_energy_near_300_K_eV": 0.2}}, "agreement_between_methods": {"the_level_lies": {"in the gap's upper half": "HSE06, DD-r²SCAN and HISS", "in the gap's lower half": "r²SCAN"}, "the_lower_barrier_on_the_curves_is": {"the electron's": "HSE06, DD-r²SCAN, HISS and r²SCAN"}, "the_electron's_capture_is": {"inverted": "HSE06, DD-r²SCAN, HISS and r²SCAN"}, "the_hole's_capture_is": {"inverted": "HSE06, DD-r²SCAN, HISS and r²SCAN"}, "range_of_λ_among_the_hybrids_as_percent_of_its_mean": 10}, "atoms_in_HSE06": {"orbital_that_takes_the_carrier": "By Löwdin's projections at x = 0.5 and one k-point, which can make like atoms differ, it has 41% on Te1 (mostly p), 12% on O2 (mostly p), 12% on O1 (mostly p) and 11% on Hf2 (mostly d), and 2% on the half of the atoms that is furthest from the defect.", "bonds_and_near_distances_that_change_most_Å_from_+2_to_+1": ["Hf1–Te1 3.256 → 2.930", "O1–Te1 2.155 → 2.431", "Hf5–Te1 3.359 → 3.634", "Hf4–O2 2.259 → 2.107", "Hf6–Te1 3.437 → 3.295", "Hf2–Te1 2.811 → 2.676"], "columns": "atom | place at x = 0, in Å from the defect's middle | move to x = 1, in Å | moments at x = 0 and 1, in μB | Bader charges likewise", "nearest_atoms": ["Te1 | -0.05 0.36 0.61 | -0.08 -0.13 -0.31 | 0.00 0.44 | 0.17 -0.38", "O1 | 0.63 2.36 0.23 | 0.15 0.12 0.01 | 0.00 0.14 | -1.32 -1.32", "O2 | -0.42 -1.33 1.97 | -0.15 -0.17 0.27 | 0.00 0.09 | -1.32 -1.35", "Hf1 | -0.70 0.34 -2.58 | 0.02 0.01 0.00 | 0.00 0.03 | 2.73 2.69", "Hf2 | -1.31 -2.11 0.12 | -0.05 -0.04 0.06 | 0.00 0.11 | 2.66 2.61", "O3 | -2.10 -0.89 -1.52 | -0.07 -0.01 -0.02 | 0.00 0.00 | -1.43 -1.42", "O4 | 1.12 1.26 -2.14 | 0.03 0.05 -0.07 | 0.00 0.02 | -1.37 -1.37", "Hf3 | 2.30 0.73 -0.43 | -0.02 0.07 0.03 | 0.00 0.01 | 2.59 2.58", "O5 | 0.48 -1.22 -3.13 | 0.01 0.01 -0.01 | 0.00 0.00 | -1.37 -1.36", "O6 | 0.60 -2.85 0.27 | -0.04 -0.02 0.07 | 0.00 0.02 | -1.37 -1.37", "Hf4 | -1.64 0.36 2.82 | 0.07 -0.08 -0.07 | 0.00 0.00 | 2.70 2.72", "O7 | 0.08 1.54 3.12 | 0.08 -0.12 -0.11 | 0.00 0.00 | -1.36 -1.36", "Hf5 | 1.34 2.92 2.27 | 0.01 -0.01 -0.02 | 0.00 0.01 | 2.78 2.77", "Hf6 | -3.35 0.72 -0.30 | 0.01 -0.01 -0.02 | 0.00 0.01 | 2.77 2.77"]}, "curves_in_HSE06": {"columns": "x | Q in u½Å | the cell's energy in eV above its own minimum, of Te_O(+2) | of Te_O(+1). Brackets mark a point that the curve leaves out, as one charge's electrons are changing their state there or before it, and a dash one that wasn't obtained.", "points": ["-1.05 | -5.94 | 2.603 | –", "-0.79 | -4.47 | 1.414 | –", "-0.54 | -3.04 | 0.621 | (3.004)", "-0.29 | -1.65 | 0.171 | (2.357)", "0.00 | 0.00 | 0.000 | 1.465", "0.25 | 1.42 | 0.108 | 0.816", "0.50 | 2.84 | 0.398 | 0.354", "0.75 | 4.26 | 0.825 | 0.086", "1.00 | 5.68 | 1.350 | 0.000", "1.32 | 7.48 | 2.119 | 0.131", "1.68 | 9.55 | 3.138 | 0.600", "2.04 | 11.57 | 4.334 | 1.422", "2.38 | 13.54 | (5.773) | 2.632"]}, "host_crystal": {"primitive_cell_Å": ["5.1136 0.0000 -0.0068", "0.0000 5.1816 0.0000", "-0.8647 0.0000 5.2237"], "supercell_matrix": [[-1, 2, -1], [1, 2, 1], [2, -1, -1]], "nearest_image_Å": 12.4, "means_over_directions_in_r²SCAN": {"optical_permittivity": 4.55, "static_permittivity": 17.6, "mean_longitudinal_optical_phonon_meV": 83}, "masses_of_one_band_and_valley_in_HSE06": {"electron": {"density_of_states": 1.6, "harmonic_mean": 1.3}, "hole": {"density_of_states": 3.1, "harmonic_mean": 2.7}}}, "notes_on_the_results": {"notes_with_values_in_HSE06_unless_they_name_another_method": ["In Te_O(+2), Te has left its site.", "At the other charge's structure Te_O(+2) has a lower electronic state than the one whose values are given: by 0.06 eV in DD-r²SCAN (net spin 0 μB).", "In Te_O(+1), Te has left its site.", "Te_O(+1) is never the lowest charge (a negative U), by at least 0.23 eV: +2 and 0 are equal at 2.90 eV from the valence band's edge."]}, "run_times": ["HSE06 relaxation and search for lower electronic states in our DFT code, 3 runs (144 atoms): 27 to 40 s each on one H200.", "HSE06 in our DFT code: both charges' relaxations, the points of both curves, and the searches for lower electronic states (144 atoms): 266 s on one H200.", "HSE06 relaxation of the perfect supercell, and band edges in the primitive cell, in our DFT code (144 atoms): 19 s on one H200.", "HSE06 electron–phonon couplings with the band edges in our DFT code (144 atoms): 149 s on one H200.", "DD-r²SCAN in our DFT code: both charges' relaxations, the points of both curves, and the searches for lower electronic states (144 atoms): 314 s on one H200.", "DD-r²SCAN relaxation of the perfect supercell, and band edges in the primitive cell, in our DFT code (144 atoms): 17 s on one H200.", "HISS in our DFT code: both charges' relaxations, the points of both curves, and the searches for lower electronic states (144 atoms): 312 s on one H200.", "HISS relaxation of the perfect supercell, and band edges in the primitive cell, in our DFT code (144 atoms): 49 s on one H200.", "r²SCAN in our DFT code: both charges' relaxations, the points of both curves, and the searches for lower electronic states (144 atoms): 789 s on 32 vCPUs (AMD EPYC).", "r²SCAN relaxation of the perfect supercell, and band edges in the primitive cell, in our DFT code (144 atoms): 20 s on 32 vCPUs (AMD EPYC)."]}